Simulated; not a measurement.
{"formula": "GaNH2", "space_group": "P3m1", "property": "orbital make-up of the electronic states", "method": {"name": "r²SCAN+rVV10, with Löwdin's projections of the states", "program": "our DFT code", "known_error": "In our tests on 61 crystals, our DFT code and VASP agreed within 0.05 eV on a centre and 1 point on a share nine times in ten, but another choice of orbitals often changes a share by 10 to 60% of itself, and typically moves a centre by 0.1 eV, or by 0.3 for an early metal's d and 0.7 for a metal's p."}, "notes": ["Our DFT code projects the states on free atoms' orbitals, made orthogonal by Löwdin's method, and our own script averages over energy, so counts and shares are approximate.", "A shell's centre is the mean energy of the middle 80% of its filled states, over all its element's atoms, and its marks are the means around their 10% and 90% points. Its count includes its share of the bonds, so a formally empty shell has one too.", "What a shell has below the lowest energy that is counted, as in the 2s bands of N, O and F, is left out, so its count can be short.", "Energies are from the valence-band top, and states are counted down to −12 eV, or −17 for Ga 4s. A shell may have gaps between its marks, so its centre is a mean and needn't be a level. Weight in a distant band can pull a mark far out, and the centre too.", "The shares of the highest filled and the lowest empty state are means over any states that are degenerate with them. Those within 0.3 eV can differ, since a flatter band nearby can outweigh that state.", "The rest of the states lies in shells that aren't named, such as most elements' outer s, or in no orbital, as between the atoms.", "The remaining notes are on the crystal's structure and ground state.", "The gap in r²SCAN+rVV10 is typically 20 to 30% too narrow, by our tests."], "values": {"filled_shells": {"Ga 4s": {"electrons_per_atom": 0.8, "centre_eV": -6.1, "lower_mark_eV": -13.6, "upper_mark_eV": -2.8}, "Ga 4p": {"electrons_per_atom": 1.2, "centre_eV": -2.27, "lower_mark_eV": -5.7, "upper_mark_eV": -0.9}, "N 2p": {"electrons_per_atom": 4.3, "centre_eV": -3.04, "lower_mark_eV": -6.0, "upper_mark_eV": -0.7}, "H 1s": {"electrons_per_atom": 0.8, "centre_eV": -2.6, "lower_mark_eV": -6.2, "upper_mark_eV": -0.9}}, "shares_within_0.3_eV_of_the_valence_band_top_percent": {"N 2p": 89, "Ga 4p": 7, "the rest": 4}, "shares_within_0.3_eV_of_the_conduction_band_bottom_percent": {"Ga 4s": 42, "Ga 4p": 13, "H 1s": 7, "N 2p": 3, "the rest": 34}, "shares_of_the_highest_filled_state_percent": {"N 2p": 91, "Ga 4p": 5, "the rest": 4}, "shares_of_the_lowest_empty_state_percent": {"Ga 4s": 44, "Ga 4p": 12, "H 1s": 7, "the rest": 36}}, "structure": {"cell": {"a": 3.183, "c": 4.639}, "sites": [["Ga", "1a", 0, 0, 0], ["N", "1b", "1/3", "2/3", 0.1388], ["H", "1a", 0, 0, 0.6624], ["H", "1b", "1/3", "2/3", 0.359]], "relaxed_in": "r²SCAN+rVV10", "starting_structure": "a calculated one from the Alexandria database"}, "ground_state": {"method": "r²SCAN+rVV10", "program": "our DFT code", "energy_above_hull_meV_per_atom": 0, "magnetic_order": "none"}, "run_times": {"this_property": ["Our DFT code, r²SCAN+rVV10 single point with density of states (4 atoms, 486 k-points, 4,800-point k-mesh for the density of states): 19 s on 4 vCPUs (Intel Xeon)."]}}